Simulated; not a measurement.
{"material": "Hf₂Cu on InP(001)", "family": "metallic compounds on III–V and II–VI semiconductors", "design": {"semiconductor": "InP", "face": "(001)", "contact": "Hf2Cu"}, "name": "Hf₂Cu on InP(001)", "semiconductor": "InP", "semiconductor_face": "(001)", "contact": "Hf2Cu", "contact_structure": "relaxed from COD 1524980", "contact_space_group": "I4/mmm", "spin": "none, so any magnetic order is left out", "terminating_element": null, "segregated_element": null, "method": "Periodic cells of alternating semiconductor and contact, each with two interfaces and its own orientation of the contact, which takes the strain. The learned potential PET-MAD chose each cell's endings and arrangement. Our DFT code then relaxed all but the semiconductor's middle in r²SCAN (PAW, 480 eV). A barrier joins r²SCAN's Fermi level to the bulk's HSE06 band edges through the electrostatic potential in that middle, with spin–orbit coupling in the valence edge. It and the interface energy are means of the cell's two interfaces. The interface energy is against the bulk semiconductor and the strained contact, whose strain energy is the learned potential's, at the chemical potentials given, which are in the middle of any range that is left free, and against the pure element for any added atoms. That with no reservoir has each cell at the potentials that favour it least, of those that the two crystals allow. A relaxation has settled once its forces are under 0.12 eV/Å and the next step promises under 0.03 eV, or once they are under 0.35 eV/Å and two steps have gained under 0.03 eV.", "check_against_measurements": {"summary": "This method failed its comparison with measurements on such contacts. Against 47 published barriers of cleanly laid contacts on III–V crystals, nearly all pure metals and two on an antimony-covered face, it was 0.30 eV off (root mean square), and 0.19 eV too low on average. The difference between two contacts on one crystal was 0.22 eV off, which is worse than the 0.17 eV of predicting none, though the difference between two semiconductors under one metal did beat that. These compounds, the ordered alloys and interface energies are unchecked. So these values are this method's, and aren't known to be a real contact's.", "properties": {}}, "notes": ["every interface is clean and at 0 K; the search lets the outer 3 to 4 Å of each crystal mix, which for a reactive metal can take up most or all of the contact, as that may be only 11 Å thick", "the search is short and can miss the lowest arrangement, and the barriers have no image lowering or band bending", "the k-mesh is shifted to leave out the zone's centre, so states at a band's very edge aren't sampled; a negative barrier means that the Fermi level lies in the band, and its size is rough", "VASP supplied the band edges' small steps from the k-mesh to the true extrema, and the spin–orbit shift"], "caution": "Some of these results are doubtful; see the notes after them.", "electron_barrier_eV": 0.42, "hole_barrier_eV": 0.91, "hse06_band_gap_eV": 1.34, "interface_energy_J_per_m2": -0.57, "interface_energy_with_no_reservoir_J_per_m2": -0.2, "values_are": "means over the cells", "cells_without_a_result": 0, "barrier_standard_error_eV": 0.08, "barrier_standard_error_is": "from the 0.14 eV by which such a contact's cells usually scatter", "chemical_potentials_against_the_elements_eV": {"In": -0.38, "P": -0.38, "Hf": -0.12, "Cu": -0.23}, "cells": [{"contact_face": "(001)", "contact_strains_percent": [4.5, 4.5], "area_angstrom2": 87.1, "formula": "Cu16Hf48In40P47", "electron_barrier_eV": 0.27, "hole_barrier_eV": 1.07, "interface_energy_J_per_m2": -0.63, "rough_electron_barriers_at_the_semiconductors_upper_and_lower_faces_from_the_field_in_its_middle_eV": [0.41, 0.13], "k_mesh": [4, 4, 1], "largest_force_eV_per_angstrom": 0.082, "relaxation_settled": true, "thickest_mixed_layer_angstrom": 0.0, "contact_atoms": 64, "contact_atoms_over_3.6_angstrom_from_the_semiconductors": 36, "structure_from_the_learned_potential": {"lattice_angstrom": [[4.174, 8.349, 0.0], [-8.349, 4.174, 0.0], [1.009, -0.366, 39.083]], "species": ["Hf", "Hf", "Hf", "Hf", "Hf", "Hf", "Hf", "Hf", "Hf", "Hf", "Hf", "Hf", "Hf", "Hf", "Hf", "Hf", "P", "P", "P", "P", "P", "P", "In", "In", "In", "In", "In", "P", "P", "P", "P", "P", "In", "In", "In", "In", "In", "P", "P", "P", "P", "P", "In", "In", "In", "In", "In", "P", "P", "P", "P", "P", "In", "In", "In", "In", "In", "P", "P", "P", "P", "P", "In", "In", "In", "In", "In", "P", "P", "P", "P", "P", "In", "In", "In", "In", "In", "P", "P", "P", "P", "P", "In", "In", "In", "In", "In", "P", "P", "P", "P", "P", "In", "In", "In", "In", "In", "P", "P", "P", "P", "P", "P", "Hf", "Hf", "Hf", "Hf", "Hf", "Hf", "Hf", "Hf", "Hf", "Hf", "Hf", "Hf", "Hf", "Hf", "Hf", "Hf", "Cu", "Cu", "Cu", "Cu", "Cu", "Cu", "Cu", "Cu", "Hf", "Hf", "Hf", "Hf", "Hf", "Hf", "Hf", "Hf", "Hf", "Hf", "Hf", "Hf", "Hf", "Hf", "Hf", "Hf", "Cu", "Cu", "Cu", "Cu", "Cu", "Cu", "Cu", "Cu"], "cartesian_positions_angstrom": [[-2.749, 6.918, -15.311], [-5.805, 5.822, -15.306], [-1.726, 3.782, -15.221], [1.533, 4.806, -15.213], [0.418, 7.971, -15.221], [-0.605, 0.598, -15.213], [-3.731, 10.022, -15.169], [-4.83, 2.75, -15.16], [-0.671, 5.897, -13.321], [0.479, 2.682, -13.309], [-4.759, 7.826, -13.206], [-1.691, 8.944, -13.233], [-6.865, 3.806, -13.203], [-3.791, 4.947, -13.162], [2.524, 6.89, -13.17], [-2.718, 1.688, -13.185], [-1.634, 3.807, -12.46], [1.431, 4.771, -12.437], [0.388, 7.918, -12.289], [-0.593, 0.666, -12.266], [-4.767, 2.774, -12.188], [-3.778, 9.958, -12.118], [-5.822, 6.189, -10.694], [-2.589, 6.322, -10.632], [-2.315, 2.091, -10.257], [2.261, 6.237, -10.232], [-2.109, 10.456, -10.104], [-2.078, 8.246, -8.901], [-6.212, 8.204, -8.944], [-6.269, 4.304, -8.893], [-2.122, 4.294, -8.934], [2.091, 8.344, -8.754], [-0.021, 8.305, -7.337], [-4.158, 4.188, -7.385], [-4.184, 8.336, -7.386], [0.023, 0.045, -7.333], [0.003, 4.172, -7.479], [-4.185, 2.086, -5.927], [-4.173, 6.262, -5.905], [-4.163, 10.434, -5.926], [0.001, 2.137, -5.913], [0.002, 6.21, -5.917], [2.087, 6.262, -4.428], [-2.087, 2.087, -4.428], [-2.087, 6.262, -4.428], [-2.087, 10.436, -4.428], [-6.262, 6.262, -4.428], [2.087, 8.349, -2.952], [-2.087, 4.174, -2.952], [-2.087, 8.349, -2.952], [-6.262, 4.174, -2.952], [2.087, 4.174, -2.952], [-4.174, 8.349, -1.476], [0.0, 0.0, -1.476], [0.0, 4.174, -1.476], [0.0, 8.349, -1.476], [-4.174, 4.174, -1.476], [-4.174, 10.436, 0.0], [0.0, 2.087, 0.0], [0.0, 6.262, 0.0], [-4.174, 2.087, 0.0], [-4.174, 6.262, 0.0], [-2.087, 6.262, 1.476], [-2.087, 10.436, 1.476], [-6.262, 6.262, 1.476], [2.087, 6.262, 1.476], [-2.087, 2.087, 1.476], [-2.087, 8.349, 2.952], [-6.262, 4.174, 2.952], [2.087, 4.174, 2.952], [2.087, 8.349, 2.952], [-2.087, 4.174, 2.952], [0.0, 4.174, 4.428], [0.0, 8.349, 4.428], [-4.174, 4.174, 4.428], [-4.174, 8.349, 4.428], [0.0, 0.0, 4.428], [-0.018, 6.263, 5.911], [-4.183, 2.08, 5.928], [-4.179, 6.263, 5.912], [-4.222, 10.438, 5.902], [0.074, 2.084, 5.902], [-6.221, 6.27, 7.445], [2.045, 6.225, 7.402], [-2.021, 2.066, 7.319], [-2.102, 6.332, 7.387], [-2.149, 10.482, 7.366], [-2.046, 4.186, 8.759], [2.145, 8.322, 8.859], [-2.212, 8.409, 8.9], [-6.326, 4.188, 8.937], [-6.178, 8.347, 8.957], [0.002, 9.01, 10.043], [-4.13, 3.565, 10.108], [0.004, 3.887, 10.307], [-4.217, 11.97, 10.49], [-4.175, 8.638, 10.622], [-2.77, 4.556, 12.35], [-1.618, 1.233, 12.38], [0.478, 5.539, 12.482], [-6.849, 6.52, 12.524], [-0.764, 8.524, 12.494], [-5.943, 3.43, 12.598], [-3.794, 2.329, 13.061], [-0.641, 3.41, 13.22], [-2.892, 9.641, 13.326], [1.482, 7.562, 13.454], [-4.798, 5.544, 13.473], [-5.758, 8.634, 13.424], [-1.749, 6.521, 13.49], [-7.98, 4.417, 13.51], [-0.656, 8.68, 15.327], [-1.749, 1.381, 15.337], [-2.736, 4.356, 15.345], [0.394, 5.44, 15.35], [-5.826, 3.324, 15.363], [-6.938, 6.587, 15.375], [-4.819, 10.683, 15.494], [-3.772, 7.614, 15.495], [-0.658, 3.411, 17.078], [-7.925, 4.487, 16.846], [-4.858, 5.429, 16.842], [-3.812, 2.34, 17.121], [1.364, 7.601, 16.845], [-5.926, 8.604, 17.043], [-2.67, 9.684, 17.092], [-1.641, 6.504, 16.849], [-6.9, 6.494, 18.607], [-5.895, 3.44, 18.628], [-2.757, 4.48, 18.608], [-1.678, 1.263, 18.593], [-4.837, 10.73, 18.633], [-3.781, 7.542, 18.636], [-0.645, 8.565, 18.614], [0.388, 5.52, 18.606], [-0.637, 3.396, 20.589], [-7.967, 4.462, 20.668], [-4.842, 5.495, 20.656], [-3.773, 2.342, 20.585], [1.436, 7.568, 20.664], [-5.898, 8.614, 20.606], [-2.74, 9.658, 20.602], [-1.68, 6.519, 20.653], [-2.733, 4.344, 22.183], [-1.744, 1.373, 22.311], [-6.966, 6.59, 22.376], [-5.864, 3.304, 22.239], [-0.656, 8.722, 22.283], [0.434, 5.434, 22.37], [-4.795, 10.655, 22.275], [-3.808, 7.661, 22.206]]}, "structure_relaxed_in_r2scan": {"lattice_angstrom": [[4.174, 8.349, 0.0], [-8.349, 4.174, 0.0], [0.996, -0.371, 39.194]], "species": ["Hf", "Hf", "Hf", "Hf", "Hf", "Hf", "Hf", "Hf", "Hf", "Hf", "Hf", "Hf", "Hf", "Hf", "Hf", "Hf", "P", "P", "P", "P", "P", "P", "In", "In", "In", "In", "In", "P", "P", "P", "P", "P", "In", "In", "In", "In", "In", "P", "P", "P", "P", "P", "In", "In", "In", "In", "In", "P", "P", "P", "P", "P", "In", "In", "In", "In", "In", "P", "P", "P", "P", "P", "In", "In", "In", "In", "In", "P", "P", "P", "P", "P", "In", "In", "In", "In", "In", "P", "P", "P", "P", "P", "In", "In", "In", "In", "In", "P", "P", "P", "P", "P", "In", "In", "In", "In", "In", "P", "P", "P", "P", "P", "P", "Hf", "Hf", "Hf", "Hf", "Hf", "Hf", "Hf", "Hf", "Hf", "Hf", "Hf", "Hf", "Hf", "Hf", "Hf", "Hf", "Cu", "Cu", "Cu", "Cu", "Cu", "Cu", "Cu", "Cu", "Hf", "Hf", "Hf", "Hf", "Hf", "Hf", "Hf", "Hf", "Hf", "Hf", "Hf", "Hf", "Hf", "Hf", "Hf", "Hf", "Cu", "Cu", "Cu", "Cu", "Cu", "Cu", "Cu", "Cu"], "cartesian_positions_angstrom": [[-2.737, 6.949, -15.324], [-5.819, 5.825, -15.323], [-1.73, 3.794, -15.216], [1.532, 4.8, -15.202], [0.384, 7.999, -15.192], [-0.586, 0.608, -15.184], [-3.709, 10.024, -15.132], [-4.861, 2.741, -15.118], [-0.673, 5.909, -13.302], [0.478, 2.686, -13.264], [-4.732, 7.806, -13.176], [-1.702, 8.925, -13.15], [-6.863, 3.836, -13.146], [-3.815, 4.964, -13.168], [2.523, 6.914, -13.189], [-2.726, 1.68, -13.165], [-1.664, 3.833, -12.489], [1.464, 4.766, -12.464], [0.392, 7.921, -12.209], [-0.601, 0.661, -12.201], [-4.762, 2.8, -12.154], [-3.809, 9.954, -12.069], [-5.782, 6.194, -10.654], [-2.645, 6.33, -10.619], [-2.282, 2.074, -10.24], [2.24, 6.248, -10.232], [-2.113, 10.467, -10.11], [-2.074, 8.246, -8.911], [-6.226, 8.218, -8.938], [-6.276, 4.312, -8.884], [-2.112, 4.29, -8.936], [2.091, 8.334, -8.742], [-0.031, 8.291, -7.335], [-4.155, 4.181, -7.395], [-4.178, 8.341, -7.398], [0.028, 0.048, -7.324], [0.001, 4.173, -7.473], [-4.185, 2.08, -5.924], [-4.173, 6.262, -5.905], [-4.164, 10.435, -5.918], [-0.002, 2.14, -5.901], [-0.0, 6.207, -5.902], [2.087, 6.262, -4.428], [-2.087, 2.087, -4.428], [-2.087, 6.262, -4.428], [-2.087, 10.436, -4.428], [-6.262, 6.262, -4.428], [2.087, 8.349, -2.952], [-2.087, 4.174, -2.952], [-2.087, 8.349, -2.952], [-6.262, 4.174, -2.952], [2.087, 4.174, -2.952], [-4.174, 8.349, -1.476], [0.0, 0.0, -1.476], [0.0, 4.174, -1.476], [0.0, 8.349, -1.476], [-4.174, 4.174, -1.476], [-4.174, 10.436, 0.0], [0.0, 2.087, 0.0], [0.0, 6.262, 0.0], [-4.174, 2.087, 0.0], [-4.174, 6.262, 0.0], [-2.087, 6.262, 1.476], [-2.087, 10.436, 1.476], [-6.262, 6.262, 1.476], [2.087, 6.262, 1.476], [-2.087, 2.087, 1.476], [-2.087, 8.349, 2.952], [-6.262, 4.174, 2.952], [2.087, 4.174, 2.952], [2.087, 8.349, 2.952], [-2.087, 4.174, 2.952], [0.0, 4.174, 4.428], [0.0, 8.349, 4.428], [-4.174, 4.174, 4.428], [-4.174, 8.349, 4.428], [0.0, 0.0, 4.428], [0.005, 6.263, 5.895], [-4.16, 2.081, 5.925], [-4.146, 6.257, 5.907], [-4.206, 10.439, 5.89], [0.092, 2.082, 5.881], [-6.2, 6.245, 7.426], [2.059, 6.242, 7.397], [-1.988, 2.034, 7.323], [-2.06, 6.311, 7.392], [-2.132, 10.467, 7.367], [-1.975, 4.153, 8.766], [2.176, 8.313, 8.878], [-2.16, 8.385, 8.881], [-6.294, 4.18, 8.923], [-6.116, 8.334, 8.903], [0.035, 9.028, 10.047], [-4.1, 3.564, 10.084], [0.108, 3.968, 10.257], [-4.169, 11.868, 10.494], [-4.139, 8.727, 10.577], [-2.784, 4.564, 12.268], [-1.62, 1.231, 12.327], [0.454, 5.541, 12.386], [-6.896, 6.568, 12.425], [-0.81, 8.554, 12.451], [-5.995, 3.431, 12.575], [-3.81, 2.34, 13.007], [-0.677, 3.419, 13.272], [-2.945, 9.65, 13.312], [1.468, 7.575, 13.391], [-4.833, 5.57, 13.364], [-5.776, 8.673, 13.401], [-1.79, 6.541, 13.398], [-8.014, 4.442, 13.526], [-0.686, 8.668, 15.266], [-1.819, 1.38, 15.295], [-2.798, 4.412, 15.273], [0.354, 5.491, 15.298], [-5.843, 3.354, 15.312], [-6.925, 6.596, 15.331], [-4.857, 10.702, 15.494], [-3.791, 7.598, 15.455], [-0.683, 3.425, 16.967], [-7.944, 4.529, 16.83], [-4.889, 5.437, 16.927], [-3.837, 2.347, 17.101], [1.312, 7.611, 16.904], [-5.969, 8.612, 17.034], [-2.678, 9.685, 17.067], [-1.648, 6.527, 16.922], [-6.95, 6.523, 18.656], [-5.936, 3.437, 18.67], [-2.759, 4.467, 18.63], [-1.686, 1.287, 18.629], [-4.861, 10.733, 18.675], [-3.815, 7.579, 18.674], [-0.666, 8.6, 18.674], [0.376, 5.507, 18.649], [-0.665, 3.402, 20.657], [-7.996, 4.467, 20.722], [-4.863, 5.5, 20.666], [-3.781, 2.363, 20.639], [1.425, 7.573, 20.705], [-5.913, 8.626, 20.664], [-2.781, 9.678, 20.667], [-1.709, 6.514, 20.667], [-2.771, 4.353, 22.302], [-1.769, 1.358, 22.423], [-6.974, 6.589, 22.45], [-5.866, 3.315, 22.313], [-0.677, 8.724, 22.305], [0.427, 5.447, 22.461], [-4.818, 10.68, 22.427], [-3.811, 7.657, 22.283]]}}, {"contact_face": "(101)", "contact_strains_percent": [0.5, -5.2], "area_angstrom2": 52.3, "formula": "Cu11Hf31In24P27", "electron_barrier_eV": 0.54, "hole_barrier_eV": 0.8, "interface_energy_J_per_m2": -0.61, "k_mesh": [6, 4, 1], "largest_force_eV_per_angstrom": 0.043, "relaxation_settled": true, "thickest_mixed_layer_angstrom": 3.7, "contact_atoms": 42, "contact_atoms_over_3.6_angstrom_from_the_semiconductors": 20, "structure_from_the_learned_potential": {"lattice_angstrom": [[4.174, 4.174, 0.0], [-8.349, 4.174, 0.0], [2.984, -3.013, 39.634]], "species": ["Hf", "Hf", "Hf", "Cu", "Cu", "P", "P", "Hf", "Hf", "P", "Hf", "Hf", "In", "In", "Hf", "P", "Hf", "In", "P", "P", "In", "In", "In", "P", "P", "P", "In", "In", "In", "P", "P", "P", "In", "In", "In", "P", "P", "P", "In", "In", "In", "P", "P", "P", "In", "In", "In", "P", "P", "P", "In", "In", "In", "P", "P", "P", "In", "In", "In", "Hf", "P", "P", "Hf", "P", "Hf", "Hf", "Hf", "Hf", "Hf", "Cu", "Cu", "Cu", "Hf", "Hf", "Hf", "Hf", "Hf", "Hf", "Cu", "Cu", "Cu", "Hf", "Hf", "Hf", "Hf", "Hf", "Hf", "Cu", "Cu", "Cu", "Hf", "Hf", "Hf"], "cartesian_positions_angstrom": [[-2.563, 5.978, -16.121], [-0.812, 3.041, -15.993], [-7.94, 4.526, -15.904], [-3.047, 3.592, -14.753], [-4.737, 6.528, -14.522], [1.264, 2.221, -14.39], [-1.017, 5.061, -14.3], [1.653, 4.816, -14.111], [-5.63, 3.722, -13.856], [-3.326, 2.852, -12.597], [-0.665, 3.029, -12.632], [-3.029, 5.434, -12.557], [-8.31, 4.146, -12.313], [-6.116, 6.182, -11.463], [1.407, 4.977, -11.038], [-1.132, 4.903, -10.919], [-5.152, 3.241, -10.755], [-2.254, 3.19, -9.146], [-6.381, 4.41, -8.951], [2.103, 4.56, -8.71], [-4.347, 4.17, -7.435], [4.196, 4.219, -7.341], [-0.15, 4.161, -7.421], [-4.161, 6.248, -5.946], [0.02, 2.113, -5.858], [-4.206, 2.089, -5.918], [-2.087, 2.087, -4.428], [-2.087, 6.262, -4.428], [-6.262, 6.262, -4.428], [-2.087, 4.174, -2.952], [-6.262, 4.174, -2.952], [2.087, 4.174, -2.952], [4.174, 4.174, -1.476], [0.0, 4.174, -1.476], [-4.174, 4.174, -1.476], [0.0, 2.087, 0.0], [-4.174, 2.087, 0.0], [-4.174, 6.262, 0.0], [-2.087, 6.262, 1.476], [2.087, 2.087, 1.476], [-2.087, 2.087, 1.476], [-6.262, 4.174, 2.952], [2.087, 4.174, 2.952], [-2.087, 4.174, 2.952], [0.0, 4.174, 4.428], [-4.174, 4.174, 4.428], [0.0, 0.0, 4.428], [-4.159, 2.083, 5.933], [-4.19, 6.248, 5.863], [0.04, 2.104, 5.93], [2.158, 2.138, 7.419], [-2.05, 2.099, 7.408], [-2.132, 6.224, 7.334], [-6.621, 4.18, 8.722], [-2.149, 4.178, 8.891], [2.222, 4.221, 8.958], [0.133, 4.21, 10.299], [-5.199, 3.249, 10.53], [-0.035, 0.642, 10.634], [-2.576, 3.926, 11.423], [-3.053, 6.333, 11.884], [-2.386, 1.625, 12.508], [-0.032, 2.687, 12.979], [-5.907, 6.53, 13.043], [-0.728, 5.758, 13.106], [-6.744, 4.198, 13.349], [-3.849, 5.791, 14.306], [2.875, 4.461, 14.441], [-2.522, 3.195, 14.576], [-5.138, 3.26, 15.282], [0.314, 4.586, 15.332], [1.781, 2.023, 15.312], [-3.359, 7.902, 16.505], [-0.506, 2.339, 16.62], [-1.885, 5.208, 16.652], [-4.824, 5.315, 17.312], [2.128, 3.95, 17.463], [-3.38, 2.543, 17.455], [1.209, 1.485, 18.699], [-0.25, 4.319, 18.759], [-1.574, 7.251, 18.676], [-4.128, 7.396, 19.534], [-1.335, 1.843, 19.643], [-2.784, 4.65, 19.541], [-5.487, 4.893, 20.701], [1.47, 3.464, 20.641], [0.027, 6.298, 20.689], [0.343, 0.822, 21.621], [-1.057, 3.899, 21.438], [-2.562, 6.574, 21.561], [-4.905, 6.97, 22.916], [-2.1, 1.338, 22.786], [-3.334, 4.213, 22.788]]}, "structure_relaxed_in_r2scan": {"lattice_angstrom": [[4.174, 4.174, 0.0], [-8.349, 4.174, 0.0], [3.034, -2.892, 39.661]], "species": ["Hf", "Hf", "Hf", "Cu", "Cu", "P", "P", "Hf", "Hf", "P", "Hf", "Hf", "In", "In", "Hf", "P", "Hf", "In", "P", "P", "In", "In", "In", "P", "P", "P", "In", "In", "In", "P", "P", "P", "In", "In", "In", "P", "P", "P", "In", "In", "In", "P", "P", "P", "In", "In", "In", "P", "P", "P", "In", "In", "In", "P", "P", "P", "In", "In", "In", "Hf", "P", "P", "Hf", "P", "Hf", "Hf", "Hf", "Hf", "Hf", "Cu", "Cu", "Cu", "Hf", "Hf", "Hf", "Hf", "Hf", "Hf", "Cu", "Cu", "Cu", "Hf", "Hf", "Hf", "Hf", "Hf", "Hf", "Cu", "Cu", "Cu", "Hf", "Hf", "Hf"], "cartesian_positions_angstrom": [[-2.548, 5.889, -16.089], [-0.825, 3.011, -16.025], [-7.935, 4.45, -15.907], [-3.026, 3.393, -14.691], [-4.779, 6.517, -14.556], [1.247, 2.174, -14.413], [-0.967, 5.021, -14.29], [1.679, 4.756, -14.128], [-5.592, 3.738, -13.847], [-3.311, 2.827, -12.507], [-0.646, 2.999, -12.685], [-3.035, 5.426, -12.642], [-8.301, 4.101, -12.335], [-6.102, 6.157, -11.48], [1.367, 4.903, -11.068], [-1.192, 4.842, -10.897], [-5.186, 3.211, -10.732], [-2.274, 3.244, -9.1], [-6.459, 4.353, -8.966], [2.122, 4.696, -8.742], [-4.407, 4.192, -7.469], [4.162, 4.252, -7.3], [-0.126, 4.212, -7.425], [-4.176, 6.256, -5.954], [0.031, 2.156, -5.855], [-4.211, 2.128, -5.923], [-2.087, 2.087, -4.428], [-2.087, 6.262, -4.428], [-6.262, 6.262, -4.428], [-2.087, 4.174, -2.952], [-6.262, 4.174, -2.952], [2.087, 4.174, -2.952], [4.174, 4.174, -1.476], [0.0, 4.174, -1.476], [-4.174, 4.174, -1.476], [0.0, 2.087, 0.0], [-4.174, 2.087, 0.0], [-4.174, 6.262, 0.0], [-2.087, 6.262, 1.476], [2.087, 2.087, 1.476], [-2.087, 2.087, 1.476], [-6.262, 4.174, 2.952], [2.087, 4.174, 2.952], [-2.087, 4.174, 2.952], [0.0, 4.174, 4.428], [-4.174, 4.174, 4.428], [0.0, 0.0, 4.428], [-4.174, 2.079, 5.928], [-4.208, 6.248, 5.861], [0.03, 2.097, 5.928], [2.142, 2.108, 7.427], [-2.064, 2.071, 7.407], [-2.15, 6.205, 7.333], [-6.625, 4.145, 8.729], [-2.2, 4.151, 8.889], [2.179, 4.192, 8.958], [0.097, 4.244, 10.305], [-5.176, 3.323, 10.542], [-0.053, 0.531, 10.636], [-2.549, 3.864, 11.416], [-3.05, 6.285, 11.889], [-2.336, 1.591, 12.533], [-0.004, 2.658, 12.964], [-5.878, 6.531, 13.009], [-0.7, 5.767, 13.028], [-6.723, 4.175, 13.272], [-3.872, 5.755, 14.354], [2.876, 4.422, 14.482], [-2.474, 3.179, 14.604], [-5.137, 3.164, 15.21], [0.278, 4.642, 15.323], [1.684, 1.994, 15.236], [-3.335, 7.92, 16.508], [-0.495, 2.362, 16.653], [-1.915, 5.216, 16.678], [-4.846, 5.339, 17.338], [2.145, 3.965, 17.464], [-3.387, 2.552, 17.459], [1.187, 1.5, 18.777], [-0.207, 4.399, 18.791], [-1.552, 7.225, 18.743], [-4.124, 7.436, 19.51], [-1.367, 1.885, 19.62], [-2.779, 4.664, 19.528], [-5.424, 4.956, 20.709], [1.506, 3.497, 20.677], [0.064, 6.339, 20.762], [0.39, 0.94, 21.491], [-1.027, 3.924, 21.444], [-2.523, 6.641, 21.514], [-4.832, 7.076, 22.907], [-2.018, 1.426, 22.776], [-3.287, 4.324, 22.772]]}}, {"contact_face": "(001)", "contact_strains_percent": [-1.5, -1.5], "area_angstrom2": 87.1, "formula": "Cu19Hf51In40P46", "electron_barrier_eV": 0.46, "hole_barrier_eV": 0.87, "interface_energy_J_per_m2": -0.46, "rough_electron_barriers_at_the_semiconductors_upper_and_lower_faces_from_the_field_in_its_middle_eV": [0.66, 0.27], "k_mesh": [4, 4, 1], "largest_force_eV_per_angstrom": 0.091, "relaxation_settled": true, "thickest_mixed_layer_angstrom": 1.3, "contact_atoms": 70, "contact_atoms_over_3.6_angstrom_from_the_semiconductors": 35, "structure_from_the_learned_potential": {"lattice_angstrom": [[4.174, 8.349, 0.0], [-8.349, 4.174, 0.0], [1.103, 0.255, 39.909]], "species": ["Hf", "Hf", "Hf", "Hf", "Hf", "Hf", "Hf", "Hf", "Hf", "P", "P", "Hf", "Hf", "Hf", "Hf", "Hf", "Hf", "Hf", "Cu", "P", "P", "P", "P", "In", "In", "In", "In", "In", "P", "P", "P", "P", "P", "In", "In", "In", "In", "In", "P", "P", "P", "P", "P", "In", "In", "In", "In", "In", "P", "P", "P", "P", "P", "In", "In", "In", "In", "In", "P", "P", "P", "P", "P", "In", "In", "In", "In", "In", "P", "P", "P", "P", "P", "In", "In", "In", "In", "In", "P", "P", "P", "P", "P", "In", "In", "In", "In", "In", "P", "P", "P", "P", "P", "In", "In", "In", "In", "In", "P", "P", "P", "Hf", "Hf", "Hf", "P", "Hf", "Hf", "Hf", "Hf", "Hf", "P", "Hf", "Hf", "Hf", "Hf", "Hf", "Hf", "Hf", "Hf", "Hf", "Cu", "Cu", "Cu", "Cu", "Cu", "Cu", "Cu", "Cu", "Cu", "Hf", "Hf", "Hf", "Hf", "Hf", "Hf", "Hf", "Hf", "Hf", "Hf", "Hf", "Hf", "Hf", "Hf", "Hf", "Hf", "Hf", "Hf", "Cu", "Cu", "Cu", "Cu", "Cu", "Cu", "Cu", "Cu", "Cu"], "cartesian_positions_angstrom": [[-4.249, 8.806, -15.669], [-2.838, 11.534, -15.629], [1.154, 6.099, -15.598], [2.546, 8.82, -15.562], [-0.131, 3.249, -15.518], [-5.724, 6.056, -15.495], [-1.535, 7.408, -15.28], [-2.902, 4.684, -15.224], [-0.068, 10.277, -15.233], [2.052, 4.18, -14.113], [-7.921, 4.988, -14.049], [-5.035, 10.823, -13.491], [-2.284, 9.566, -13.382], [0.603, 8.042, -13.252], [-5.284, 4.163, -13.192], [-1.888, 2.464, -13.172], [-4.091, 7.149, -13.07], [-0.286, 5.119, -12.992], [-6.966, 6.603, -12.829], [-2.866, 4.934, -12.577], [-0.097, 10.272, -12.108], [-4.069, 9.345, -11.559], [-0.17, 3.121, -11.318], [1.8, 6.192, -10.676], [-1.494, 6.253, -10.434], [-6.081, 6.356, -10.44], [-2.109, 10.339, -10.167], [-2.168, 2.117, -10.036], [-6.279, 4.218, -8.949], [2.059, 8.212, -8.928], [2.089, 4.245, -8.911], [-2.002, 8.221, -8.796], [-2.168, 4.312, -8.789], [0.052, 8.311, -7.315], [-4.242, 4.224, -7.343], [-4.189, 8.37, -7.423], [-0.024, -0.016, -7.428], [0.007, 4.148, -7.409], [-4.173, 2.097, -5.919], [-4.195, 6.307, -5.9], [-4.161, 10.443, -5.926], [-0.003, 2.06, -5.933], [0.013, 6.216, -5.887], [2.087, 6.262, -4.428], [-2.087, 2.087, -4.428], [-2.087, 6.262, -4.428], [-2.087, 10.436, -4.428], [-6.262, 6.262, -4.428], [2.087, 8.349, -2.952], [-2.087, 4.174, -2.952], [-2.087, 8.349, -2.952], [-6.262, 4.174, -2.952], [2.087, 4.174, -2.952], [-4.174, 8.349, -1.476], [0.0, 0.0, -1.476], [0.0, 4.174, -1.476], [0.0, 8.349, -1.476], [-4.174, 4.174, -1.476], [-4.174, 10.436, 0.0], [0.0, 2.087, 0.0], [0.0, 6.262, 0.0], [-4.174, 2.087, 0.0], [-4.174, 6.262, 0.0], [-2.087, 6.262, 1.476], [-2.087, 10.436, 1.476], [-6.262, 6.262, 1.476], [2.087, 6.262, 1.476], [-2.087, 2.087, 1.476], [-2.087, 8.349, 2.952], [-6.262, 4.174, 2.952], [2.087, 4.174, 2.952], [2.087, 8.349, 2.952], [-2.087, 4.174, 2.952], [0.0, 4.174, 4.428], [0.0, 8.349, 4.428], [-4.174, 4.174, 4.428], [-4.174, 8.349, 4.428], [0.0, 0.0, 4.428], [0.008, 6.264, 5.884], [-4.083, 2.087, 5.925], [-4.285, 6.253, 5.91], [-4.137, 10.444, 5.901], [-0.016, 2.082, 5.904], [-6.363, 6.202, 7.47], [2.111, 6.28, 7.351], [-2.017, 2.13, 7.484], [-2.141, 6.243, 7.262], [-2.011, 10.483, 7.35], [-2.209, 8.333, 8.703], [1.952, 4.197, 8.853], [2.251, 8.34, 8.925], [-2.093, 4.287, 8.904], [-6.192, 4.11, 8.984], [-0.066, 8.008, 9.988], [-4.288, 8.158, 10.298], [-0.054, 4.938, 10.362], [-4.03, 11.54, 10.394], [-4.101, 4.758, 10.487], [-1.233, 9.542, 12.168], [-1.061, 2.865, 12.253], [-6.772, 5.744, 12.303], [-3.87, 9.584, 12.853], [0.311, 7.348, 12.878], [-4.505, 6.472, 13.041], [-2.209, 7.626, 13.162], [1.182, 3.977, 13.151], [-0.599, 0.452, 13.152], [-5.994, 3.504, 13.119], [-3.239, 2.096, 13.155], [-1.805, 5.058, 13.236], [2.382, 6.355, 14.004], [-1.23, 9.584, 15.028], [-6.683, 5.682, 15.139], [-1.076, 2.852, 15.168], [-3.973, 4.157, 15.288], [-5.264, 8.42, 15.489], [1.647, 8.474, 15.449], [-3.814, 11.224, 15.434], [0.265, 5.644, 15.499], [-2.585, 6.914, 15.572], [-3.119, 9.15, 17.102], [-0.487, 7.838, 17.101], [2.424, 6.325, 17.211], [-4.79, 6.183, 17.082], [-1.884, 4.706, 17.056], [0.951, 3.365, 17.086], [-5.96, 3.59, 17.051], [-3.273, 2.208, 17.018], [-0.3, 0.851, 17.031], [-1.114, 9.844, 18.792], [1.666, 8.425, 18.792], [-3.883, 11.206, 18.857], [-2.54, 6.993, 18.805], [0.247, 5.598, 18.754], [-5.289, 8.363, 18.848], [-3.924, 4.228, 18.835], [-1.141, 2.788, 18.798], [-6.697, 5.581, 18.908], [-3.166, 9.082, 20.963], [-0.433, 7.687, 20.924], [2.306, 6.327, 20.93], [-4.555, 6.294, 21.022], [-1.806, 4.91, 20.917], [0.912, 3.553, 20.969], [-5.964, 3.494, 21.025], [-3.211, 2.14, 20.978], [-0.483, 0.75, 21.006], [-5.332, 8.412, 22.57], [-2.395, 6.843, 22.758], [0.104, 5.607, 22.754], [-6.705, 5.646, 22.583], [-3.694, 4.218, 22.764], [-1.229, 2.949, 22.762], [-3.97, 11.172, 22.68], [-0.89, 9.667, 22.787], [1.484, 8.473, 22.744]]}, "structure_relaxed_in_r2scan": {"lattice_angstrom": [[4.174, 8.349, 0.0], [-8.349, 4.174, 0.0], [1.11, 0.248, 39.981]], "species": ["Hf", "Hf", "Hf", "Hf", "Hf", "Hf", "Hf", "Hf", "Hf", "P", "P", "Hf", "Hf", "Hf", "Hf", "Hf", "Hf", "Hf", "Cu", "P", "P", "P", "P", "In", "In", "In", "In", "In", "P", "P", "P", "P", "P", "In", "In", "In", "In", "In", "P", "P", "P", "P", "P", "In", "In", "In", "In", "In", "P", "P", "P", "P", "P", "In", "In", "In", "In", "In", "P", "P", "P", "P", "P", "In", "In", "In", "In", "In", "P", "P", "P", "P", "P", "In", "In", "In", "In", "In", "P", "P", "P", "P", "P", "In", "In", "In", "In", "In", "P", "P", "P", "P", "P", "In", "In", "In", "In", "In", "P", "P", "P", "Hf", "Hf", "Hf", "P", "Hf", "Hf", "Hf", "Hf", "Hf", "P", "Hf", "Hf", "Hf", "Hf", "Hf", "Hf", "Hf", "Hf", "Hf", "Cu", "Cu", "Cu", "Cu", "Cu", "Cu", "Cu", "Cu", "Cu", "Hf", "Hf", "Hf", "Hf", "Hf", "Hf", "Hf", "Hf", "Hf", "Hf", "Hf", "Hf", "Hf", "Hf", "Hf", "Hf", "Hf", "Hf", "Cu", "Cu", "Cu", "Cu", "Cu", "Cu", "Cu", "Cu", "Cu"], "cartesian_positions_angstrom": [[-4.226, 8.787, -15.674], [-2.85, 11.544, -15.619], [1.133, 6.094, -15.603], [2.549, 8.809, -15.554], [-0.145, 3.252, -15.482], [-5.766, 6.058, -15.489], [-1.512, 7.431, -15.333], [-2.948, 4.71, -15.248], [-0.075, 10.278, -15.197], [2.064, 4.194, -14.124], [-7.932, 4.977, -14.02], [-5.052, 10.797, -13.487], [-2.28, 9.545, -13.355], [0.613, 7.992, -13.235], [-5.29, 4.167, -13.169], [-1.898, 2.44, -13.148], [-4.084, 7.133, -13.08], [-0.326, 5.13, -13.01], [-6.997, 6.622, -12.864], [-2.887, 4.906, -12.583], [-0.096, 10.257, -12.1], [-4.041, 9.318, -11.521], [-0.173, 3.131, -11.306], [1.854, 6.247, -10.694], [-1.502, 6.293, -10.482], [-6.075, 6.36, -10.47], [-2.075, 10.318, -10.164], [-2.154, 2.115, -10.024], [-6.279, 4.22, -8.965], [2.07, 8.22, -8.902], [2.086, 4.262, -8.933], [-1.996, 8.211, -8.784], [-2.172, 4.328, -8.804], [0.061, 8.31, -7.3], [-4.242, 4.228, -7.353], [-4.196, 8.372, -7.429], [-0.011, -0.011, -7.416], [0.004, 4.148, -7.426], [-4.176, 2.105, -5.914], [-4.198, 6.309, -5.899], [-4.162, 10.441, -5.921], [-0.0, 2.071, -5.93], [0.011, 6.208, -5.882], [2.087, 6.262, -4.428], [-2.087, 2.087, -4.428], [-2.087, 6.262, -4.428], [-2.087, 10.436, -4.428], [-6.262, 6.262, -4.428], [2.087, 8.349, -2.952], [-2.087, 4.174, -2.952], [-2.087, 8.349, -2.952], [-6.262, 4.174, -2.952], [2.087, 4.174, -2.952], [-4.174, 8.349, -1.476], [0.0, 0.0, -1.476], [0.0, 4.174, -1.476], [0.0, 8.349, -1.476], [-4.174, 4.174, -1.476], [-4.174, 10.436, 0.0], [0.0, 2.087, 0.0], [0.0, 6.262, 0.0], [-4.174, 2.087, 0.0], [-4.174, 6.262, 0.0], [-2.087, 6.262, 1.476], [-2.087, 10.436, 1.476], [-6.262, 6.262, 1.476], [2.087, 6.262, 1.476], [-2.087, 2.087, 1.476], [-2.087, 8.349, 2.952], [-6.262, 4.174, 2.952], [2.087, 4.174, 2.952], [2.087, 8.349, 2.952], [-2.087, 4.174, 2.952], [0.0, 4.174, 4.428], [0.0, 8.349, 4.428], [-4.174, 4.174, 4.428], [-4.174, 8.349, 4.428], [0.0, 0.0, 4.428], [0.006, 6.263, 5.878], [-4.085, 2.09, 5.924], [-4.284, 6.253, 5.916], [-4.13, 10.446, 5.898], [-0.013, 2.086, 5.892], [-6.376, 6.206, 7.484], [2.115, 6.278, 7.345], [-2.01, 2.139, 7.478], [-2.137, 6.233, 7.274], [-2.006, 10.492, 7.359], [-2.204, 8.334, 8.7], [1.959, 4.203, 8.863], [2.265, 8.346, 8.901], [-2.058, 4.29, 8.933], [-6.208, 4.105, 9.004], [-0.044, 8.031, 9.962], [-4.278, 8.125, 10.301], [-0.009, 4.984, 10.391], [-4.068, 11.577, 10.41], [-4.095, 4.763, 10.479], [-1.249, 9.524, 12.121], [-1.032, 2.806, 12.232], [-6.774, 5.755, 12.31], [-3.856, 9.61, 12.83], [0.304, 7.313, 12.806], [-4.498, 6.469, 13.01], [-2.207, 7.617, 13.093], [1.152, 3.961, 13.157], [-0.568, 0.445, 13.178], [-5.944, 3.522, 13.037], [-3.247, 2.116, 13.088], [-1.837, 5.036, 13.089], [2.374, 6.338, 13.999], [-1.234, 9.577, 14.953], [-6.667, 5.676, 15.109], [-1.103, 2.858, 15.106], [-3.958, 4.133, 15.267], [-5.249, 8.404, 15.455], [1.621, 8.469, 15.414], [-3.807, 11.215, 15.412], [0.242, 5.632, 15.456], [-2.569, 6.893, 15.481], [-3.106, 9.138, 17.086], [-0.487, 7.828, 17.071], [2.406, 6.338, 17.144], [-4.74, 6.203, 17.064], [-1.855, 4.755, 17.066], [0.941, 3.417, 17.061], [-5.946, 3.514, 17.036], [-3.295, 2.16, 17.014], [-0.359, 0.833, 16.998], [-1.115, 9.812, 18.822], [1.663, 8.395, 18.833], [-3.91, 11.202, 18.861], [-2.531, 6.996, 18.829], [0.253, 5.604, 18.801], [-5.292, 8.389, 18.863], [-3.918, 4.231, 18.867], [-1.148, 2.794, 18.803], [-6.696, 5.592, 18.867], [-3.19, 9.104, 20.981], [-0.441, 7.691, 20.962], [2.325, 6.316, 20.965], [-4.588, 6.303, 21.012], [-1.811, 4.904, 20.94], [0.929, 3.535, 20.96], [-5.985, 3.514, 21.022], [-3.207, 2.135, 20.984], [-0.449, 0.74, 21.005], [-5.35, 8.381, 22.641], [-2.447, 6.847, 22.787], [0.125, 5.572, 22.798], [-6.712, 5.655, 22.67], [-3.749, 4.218, 22.803], [-1.193, 2.913, 22.822], [-3.967, 11.175, 22.757], [-0.889, 9.721, 22.843], [1.546, 8.484, 22.792]]}}], "notes_on_the_results": {"notes": ["in cells 1, 2 and 3 the two interfaces together are rich in the semiconductor's anions, as the search could choose among a face's endings and add atoms; a real contact with fewer to draw on could have another barrier", "in 1 of its 3 cells the two crystals have mixed, so the interface isn't abrupt: the barrier there is that of the mixed layer found, and not of the contact's own crystal and face, and the interface energy includes the heat of that reaction, as far as this thin cell and short search let it go", "the search could add or remove atoms at the chemical potentials given, as if from a reservoir, and the interface energy includes what that gained; had the two crystals been their only source, with pure elements left over, the same cells would give −0.20 J/m², or less if those elements reacted in turn"]}, "run_times": ["structure search with the learned potential PET-MAD, 5 runs (93 to 156 atoms): 375 to 1,027 s each on 16 vCPUs (AMD EPYC, Intel Xeon).", "r²SCAN relaxation in our DFT code, 3 runs (93 to 156 atoms): 313 to 335 s each on 16 vCPUs (AMD EPYC).", "r²SCAN single point in our DFT code (151 atoms): 1,165 s on 60 vCPUs (AMD EPYC).", "r²SCAN single point in our DFT code (93 atoms): 515 s on 16 vCPUs (Intel Xeon).", "r²SCAN single point in our DFT code (156 atoms): 421 s on 60 vCPUs (AMD EPYC)."]}